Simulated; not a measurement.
{"formula": "BeH2", "space_group": "Ibam", "property": "the elastic constants, and the bulk, shear and Young's moduli", "method": {"name": "small strains, starting from the crystal as relaxed in SCAN", "program": "VASP 6.6.1", "run_in": "SCAN", "as_run": ["VASP strained the relaxed crystal, in SCAN."], "by_quantity": ["bulk modulus: SCAN, Hill's mean"], "in_general": "The cell is strained slightly along each independent direction, its atoms are relaxed, and the elastic constants are read from the stresses, in the ground state's own method and magnetic order. The moduli are Hill's means for a dense polycrystal at 0 K. They say how a perfect crystal gives at first, and nothing of when it yields or breaks. Our DFT code, VASP or ABINIT gives the forces and stresses, and our own scripts fit the constants to them. Outside our DFT code they also relax the atoms, and they correct VASP's stress for its cutoff."}, "notes": ["VASP strained the relaxed crystal, in SCAN."], "values": {"bulk_modulus_in_GPa": 27, "shear_modulus_in_GPa": 26, "Young's_modulus_in_GPa": 60}, "structure": {"cell": {"a": 4.089, "b": 8.928, "c": 7.61}, "sites": [["Be", "4a", 0, 0, 0.25], ["Be", "8j", 0.1228, 0.168, 0], ["H", "8j", 0.2229, 0.811, 0], ["H", "16k", 0.2265, 0.0881, 0.1519]], "relaxed_in": "SCAN", "starting_structure": "a measured one from the Crystallography Open Database"}, "notes_on_the_results": {"notes": ["Elastic constants in GPa (atoms relaxed under strains of about 1%, x along a and y in the plane of a and b): C₁₁ = 50.1, C₁₂ = 2.5, C₁₃ = 2.9, C₂₂ = 73.4, C₂₃ = 13.5, C₃₃ = 94.7, C₄₄ = 33.6, C₅₅ = 14.3, C₆₆ = 25.2.", "A polycrystal, by Hill's mean: bulk modulus 27.1 GPa, shear modulus 26.2 GPa, Young's modulus 59.5 GPa, Poisson's ratio 0.13."]}, "run_times": {"this_calculation": ["The learned potential PET-OMat, finite-difference Hessian to precondition DFT's relaxation, 7 runs (18 atoms): 12 to 17 s each on 4 vCPUs (AMD EPYC), summing to 1.8 min.", "VASP, SCAN relaxation in a fixed cell for the elastic constants, 7 runs (18 atoms, 144 k-points): from 34 s (2 steps) to 1.8 min (4 steps) on 16 vCPUs (Intel Xeon), summing to 8.1 min.", "Together these used 2.3 vCPU-hours."]}}